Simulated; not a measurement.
{"formula": "C8H7Br2NO", "space_group": "P2_1/c", "property": "effective masses", "method": {"name": "r²SCAN+rVV10 without spin–orbit coupling or phonons, as the bare bands' conductivity masses, averaged over each edge's carriers at 300 K", "program": "The DFT code and BoltzTraP2 26.3.1", "known_error": "We have no test on crystals of molecules or on bands as narrow as its electrons', whose masses depend strongly on the functional, and whose real carriers often hop as small polarons."}, "notes": ["A carrier's mass is the harmonic mean over directions.", "The distance to the next band is the least at one k-point, among the states within 0.1 eV of the edge.", "Coordinates of k are in the reciprocal axes of the conventional cell.", "The remaining notes are on the crystal's structure and ground state.", "In a crystal of molecules, the gap in r²SCAN+rVV10 was typically 35 to 45% narrower than by G₀W₀ in our tests."], "values": {"electron_mass_mₑ": 12, "electron_masses_by_direction_mₑ": {"at 15° from the normal to the bc plane": 8.8, "at 15° from c": 14, "along b": 14}, "electron_density_of_states_mass_mₑ": 12, "effective_density_of_conduction_states_at_300_K_per_cm3": 1.1e+21, "conduction_bottom_at": "zone-boundary point k = (0.5, 0.5, 0)", "distance_to_the_next_conduction_band_eV": 0.0, "hole_mass_mₑ": 2.5, "hole_masses_by_direction_mₑ": {"at 17° from [101]": 1.4, "at 21° from [10−1]": 3.2, "along b": 6.2}, "hole_density_of_states_mass_mₑ": 2.8, "effective_density_of_valence_states_at_300_K_per_cm3": 1.2e+20, "valence_top_at": "zone-boundary point k = (0.5, 0, 0)", "distance_to_the_next_valence_band_eV": 0.0}, "structure": {"cell": {"a": 8.896, "b": 10.035, "c": 9.561, "beta": 91.15}, "sites": [["C", "4e", 0.1222, 0.073, 0.3369], ["C", "4e", 0.1681, 0.5347, 0.9157], ["C", "4e", 0.1774, 0.2004, 0.3652], ["C", "4e", 0.2515, 0.7305, 0.573], ["C", "4e", 0.2733, 0.5192, 0.0262], ["C", "4e", 0.2789, 0.2169, 0.4742], ["C", "4e", 0.3208, 0.6365, 0.1072], ["C", "4e", 0.3332, 0.1101, 0.5577], ["H", "4e", 0.1228, 0.6325, 0.8923], ["H", "4e", 0.1419, 0.2148, 0.803], ["H", "4e", 0.1289, 0.7341, 0.5738], ["H", "4e", 0.2841, 0.6978, 0.4687], ["H", "4e", 0.2912, 0.6578, 0.6498], ["H", "4e", 0.4664, 0.0488, 0.7168], ["H", "4e", 0.4707, 0.2223, 0.689], ["O", "4e", 0.4169, 0.6295, 0.2023], ["N", "4e", 0.4362, 0.1298, 0.6599], ["Br", "4e", 0.0193, 0.5513, 0.3129], ["Br", "4e", 0.3539, 0.1097, 0.0109]], "relaxed_in": "r²SCAN+rVV10", "starting_structure": "a measured one from the Crystallography Open Database"}, "ground_state": {"method": "r²SCAN+rVV10", "program": "dft", "energy_above_hull_meV_per_atom": 274, "magnetic_order": "none"}, "notes_on_the_results": {"notes": ["Two bands meet at the conduction bottom, to within 5 meV.", "The remaining notes are on the crystal's structure and ground state.", "Its volume ends 5% smaller than in the measured structure from which it began. The calculation leaves out thermal and zero-point expansion."]}, "run_times": {"this_property": ["r²SCAN+rVV10 single point with band energies, 6 runs (76 atoms, 16 k-points): from 6 s (bands at 1 k-point) to 94 s (bands at 320 k-points) on 16 vCPUs, summing to 5.0 min.", "BoltzTraP2, band interpolation and Boltzmann transport (76 atoms, 8 bands, 334 irreducible k-points): 4 s on 4 vCPUs (AMD EPYC).", "Together these used 81 vCPU-minutes."]}}